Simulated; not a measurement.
{"formula": "CaReN2", "space_group": "P4/mmm", "property": "Bader charges", "method": {"name": "r²SCAN, with Bader's analysis of the density", "program": "our DFT code", "known_error": "In our tests on over 100 crystals, our DFT code's and VASP's mean charges of an element differed by 0.01 e in the median, and by about 0.3 e at most, in perchlorates, where our DFT code's match a calculation with all the electrons."}, "notes": ["A Bader charge is not an oxidation state: in a salt it's usually smaller, and in an alloy it also counts how the atoms share the space.", "Our own script averages the atoms' charges, and gives any maximum of the density on a bond between two like atoms of a non-metal or metalloid to those atoms.", "Electrons between the atoms, as in an electride, count as an atom's unless the density has a maximum there.", "The values leave out spin–orbit coupling."], "values": {"mean_charges_e": {"Ca": 1.48, "Re": 1.43, "N": -1.46}, "mean_basin_volumes_Å3": {"Ca": 10.8, "Re": 15.1, "N": 11.8}}, "structure": {"cell": {"a": 3.907, "c": 3.243}, "sites": [["Ca", "1a", 0, 0, 0], ["Re", "1d", 0.5, 0.5, 0.5], ["N", "2e", 0, 0.5, 0.5]], "relaxed_in": "r²SCAN", "starting_structure": "a calculated one from the Alexandria database"}, "ground_state": {"method": "r²SCAN", "program": "our DFT code", "energy_above_hull_meV_per_atom": 0, "magnetic_order": "none"}, "run_times": {"this_property": ["Our DFT code, r²SCAN single point with Bader charges (4 atoms, 4,032 k-points): 17 s on 4 vCPUs (Intel Xeon)."]}}